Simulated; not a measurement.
{"what": "the O 1s XPS line, atom by atom", "series": ["the O 1s line in this stack, by the atom's bonds and depth, with typical atoms of the commonest and the most unlike bondings", "the core lines of SiO₂ on relaxed Si₀.₅Ge₀.₅(001) and of stacks of the same bonding, by the channel's share of Ge"], "stack": "SiO₂ on relaxed Si₀.₅Ge₀.₅(001)", "model": "The clean cell has 212 atoms and is 11.1 × 11.1 Å in the plane. It repeats 18 Å of Si₀.₅Ge₀.₅ and 12 Å of amorphous SiO₂, with no vacuum. In the plane the Si₀.₅Ge₀.₅ has r²SCAN's lattice constant (a = 5.550 Å). The alloy is ordered, but its atoms that bond to the film's anions are all Si, and those that bear H are Ge. Its band edges are those of a 16-atom cell, which in r²SCAN lay within 0.06 eV (about 10% of the gap) of the mean of six random 64-atom ones. The film is one small, fully bonded network of about 2.2 g/cm³, which stands in for the glass. The channel's atoms with one, two and three bonds to O number 5, 2 and 1 at interface 1, and 4, 3 and 2 at interface 2. The cell is one of 48 networks that were annealed by switching bonds under a model of springs, with four H atoms on chosen sorts of site. The learned potential PET-MAD relaxed the lowest, and r²SCAN chose among eight for a low energy, a clean gap, a small field in the channel and a usual density. The cell was aged until 47 anneals and pushes with PET-MAD proposed nothing that r²SCAN put 0.01 eV lower. r²SCAN then relaxed its atoms and its period. A real interface has many local structures, and this is only one.", "method": "XPS binding energies by ΔSCF in VASP 6.6.1, with plane waves to 420 eV and PAW potentials, in the screened hybrid HSE06, the meta-GGA r²SCAN and the GGA PBEsol, each self-consistent. A binding energy is the total energy with one core electron taken from one atom, less the ground state's, with the atoms held. The valence electrons relax about the hole. The hole is spherical and has no spin, and the other core electrons are frozen, so there are no multiplets, spin–orbit splittings, satellites or widths. The structures were relaxed beforehand in our DFT code's HSE06. The runs have the one k-point (¼, ¼, ¼). The electron leaves the cell, and the hole's periodic images are removed by this study's own solution of Komsa and Pasquarello's model, with the layers' calculated optical permittivities. That leaves a lone hole at its nearest interface, with the thick layer on each side going on for ever, and with any layer of under 8.5 Å between them as it is. No layer has free carriers. The PAW files are Ge_d_GW, H, O and Si_GW. VASP's warning from BRMIX comes once, as a charged cell's run starts from neutral atoms' densities, and is harmless there. Where mixing didn't settle, a run went on by direct minimisation, and any error from FEXCP is that first try's.", "known_errors": "Against measurements, this study's HSE06 values (r²SCAN's at metals) were off on average by 0.32 eV (28.4%) in 55 shifts of atoms at interfaces or defects (with the right sign in 50 of the 51 of 0.3 eV or more), 0.33 eV (12.1%) in 16 shifts between layers (with the right sign in 16 of the 16 of 0.3 eV or more) and 0.42 eV (42% of a typical shift of 1 eV) in 38 lines counted from another element's or from a metal's Fermi level. Our marks are 25% with nine right signs in ten for each of the first two groups, and 0.5 eV for the third. By those, the first misses. Without GeO₂'s values, whose miss led us to change Ge's PAW file, the first group was 0.29 eV (26.6%) off, and the first misses. 49 more measured values have no calculated one. A measured peak's assignment to a bonding is itself often inferred, and some were measured on another shell, as Ga's and Ge's 3d. Of the shifts in the first two groups, O's 12 were 0.50 eV (32.1%) off. As a test of the frozen core, HSE06's shifts between gas molecules were set against all-electron ΔSCF in PySCF: O 1s was, on average over 15 shifts, 0.02 eV (1%) off. In r²SCAN, a cell of twice the area moved six shifts in three clean stacks by up to 0.04 eV (4% of a shift of 1 eV), and a 4 × 4 mesh of k-points by up to 0.01. A shift between two layers includes this model's interface dipole. Its error can only be judged from the band offsets, which have the functional's own error too. In our DFT code's HSE06 its barrier for electrons from Si₀.₅Ge₀.₅ into amorphous SiO₂, as a mean over its interfaces, is 0.82 eV (27%) under one laboratory's measurement.", "conventions": "A shift is positive where the binding energy is higher, and counts from a layer's mean line in the clean stack: O 1s from that of the amorphous SiO₂. A mean line is that of the layer's regular inner atoms, with their mean initial state and the mean screening of up to three of them. A shift's initial-state part is that of the core's Kohn–Sham level in the ground state, and its final-state part is the rest, which comes from how the hole is screened. Each binding energy is calculated as a difference from the same line in a gas, and put on an absolute scale by the measured O 1s at 539.9 eV in H₂O (as given in Huang, J. Chem. Theory Comput., 20, 7990, 2024). A shift uses no measured value. The valence edge of Si₀.₅Ge₀.₅ is its bulk's, at the layer's middle in the clean stack, in each functional's own bands, and a crystal's includes spin–orbit coupling. Its distance from this cell's last filled level is our DFT code's, with r²SCAN's for PBEsol. A measurement from the Fermi level is higher by that level's height over the edge. An IAO charge is an atom's charge in our DFT code's intrinsic atomic orbitals, in HSE06, without the hole. Atoms keep their numbers in the clean stack. A depth counts from the plane that divides two layers, which an interface's own atoms can lie on either side of. Both interfaces are relaxed Si₀.₅Ge₀.₅(001) under SiO₂.", "mean_lines": [{"line": "O 1s", "layer": "amorphous SiO₂", "inner_atoms": 32, "of_which_a_hole_counts_in_the_mean": 3, "shift_eV": "the zero", "O 1s binding energy from the valence edge of Si₀.₅Ge₀.₅, eV": {"HSE06": 532.8, "r²SCAN": 533.07, "PBEsol": 533.22}, "standard_deviation_of_their_initial_state_shifts_in_PBEsol_eV": 0.12, "slope_of_the_layer's_initial_state_shifts_along_z_in_PBEsol_eV_per_nm": 0.02, "part of the line that is screening by the other layers, in the continuum model, eV": -0.23}], "atoms_with_a_hole": [{"atom": "O204", "place": "6.0 Å into the amorphous SiO₂ from interface 1", "bonds_angstrom": {"Si130": 1.586, "Si142": 1.587}, "bond_angles_degrees": [166], "iao_charge": -0.93, "O 1s shift, eV": {"HSE06": -0.04, "r²SCAN": -0.03, "PBEsol": -0.03}, "parts_of_PBEsol's_shift_eV": {"initial_state": -0.21, "final_state": 0.18}}, {"atom": "O206", "place": "5.7 Å into the amorphous SiO₂ from interface 2", "bonds_angstrom": {"Si120": 1.623, "Si140": 1.628}, "bond_angles_degrees": [137], "iao_charge": -0.92, "O 1s shift, eV": {"HSE06": -0.01, "r²SCAN": -0.01, "PBEsol": -0.02}, "parts_of_PBEsol's_shift_eV": {"initial_state": 0.05, "final_state": -0.07}}, {"atom": "O199", "place": "4.8 Å into the amorphous SiO₂ from interface 2", "bonds_angstrom": {"Si120": 1.624, "Si125": 1.631}, "bond_angles_degrees": [148], "iao_charge": -0.92, "O 1s shift, eV": {"HSE06": 0.05, "r²SCAN": 0.05, "PBEsol": 0.03}, "parts_of_PBEsol's_shift_eV": {"initial_state": 0.16, "final_state": -0.13}}, {"atom": "O111", "place": "0.4 Å into the Si₀.₅Ge₀.₅ from interface 2", "bonds_angstrom": {"Si4": 1.622, "Si15": 1.641}, "bond_angles_degrees": [148], "iao_charge": -0.9, "O 1s shift, eV": {"HSE06": -1.43, "r²SCAN": -1.43, "PBEsol": -1.41}, "parts_of_PBEsol's_shift_eV": {"initial_state": -0.04, "final_state": -1.37}}], "agreement_of_the_functionals_on_those_shifts": {"margin": 0.1, "all methods": {"on_each_atom's_sign": {"agree": 1, "disagree": 0, "too_close_to_tell": 3}, "on_each_pair's_order": {"agree": 3, "disagree": 0, "too_close_to_tell": 3}}, "r²SCAN against HSE06": {"on_each_atom's_sign": {"agree": 1, "disagree": 0, "too_close_to_tell": 3}, "on_each_pair's_order": {"agree": 3, "disagree": 0, "too_close_to_tell": 3}, "mean_difference": 0.0025, "mean_absolute_difference_as_percent_of_the_mean_size": 0.7, "mean_absolute_difference_in_changes_between_atoms_as_percent_of_their_mean_size": 0.7}, "PBEsol against HSE06": {"on_each_atom's_sign": {"agree": 1, "disagree": 0, "too_close_to_tell": 3}, "on_each_pair's_order": {"agree": 3, "disagree": 0, "too_close_to_tell": 3}, "mean_difference": 0.0, "mean_absolute_difference_as_percent_of_the_mean_size": 3.9, "mean_absolute_difference_in_changes_between_atoms_as_percent_of_their_mean_size": 3.1}}, "PBEsol's initial-state shifts of all the O atoms, with no hole": [{"layer": "amorphous SiO₂", "bonded_to": "two Si", "atoms": 72, "mean_eV": -0.02, "range_eV": [-0.28, 0.23]}], "median minutes for one hole on 32 CPUs, with each functional starting from the last one's orbitals": {"PBEsol": 4.7, "r²SCAN": 5.5, "HSE06": 29.9}, "run_times": ["single points of the ground state in VASP, in PBEsol, then r²SCAN, then HSE06 (212 atoms): 3,762 s on 32 vCPUs (AMD EPYC).", "single points with a core hole in VASP, in PBEsol, then r²SCAN, then HSE06, 4 runs (212 atoms): 2,012 to 3,204 s each on 32 vCPUs (AMD EPYC, Intel Xeon)."]}